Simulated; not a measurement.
{"formula": "KSrAsO4·8H2O", "space_group": "I4_1md", "property": "Seebeck coefficient against doping and temperature", "of": {"carriers": "electrons"}, "method": {"name": "Boltzmann equation at a constant relaxation time, on r²SCAN's bands with spin–orbit coupling", "program": "The DFT code and BoltzTraP2 26.3.1", "known_error": "In our only tests with gaps over 1 eV in r²SCAN, on three oxides and TiCoSb, whose gaps reach 2.2 eV, it fell short of all 14 measured coefficients, typically by a third. Our checks add no k-points between the lines that a note describes, so a value can occasionally be off by several times what they show, above all where many bands cross near an edge, as in a supercell."}, "notes": ["Each mass is that of one parabolic band with as many electrons and the same conductivity or Seebeck coefficient.", "The values without an axis are for grains of all orientations side by side.", "While one sign of carrier conducts, the coefficient depends on how the relaxation time changes with energy, and not on its length. The second set of values has scattering in proportion to the density of states, which in doped crystals missed measurements by more, nearly always falling short, and sometimes had the wrong sign.", "The highest power factor is sought among the dopings of 10¹⁷ to 10²¹ per cm³ that give the coefficient the carriers' own sign, and leave the Fermi level within 0.5 eV of the gap.", "Doping only moves the Fermi level in the static crystal's bands, which is crude at 10²¹ per cm³. Phonon drag and polarons are left out, and whether the crystal can be so doped or so heated isn't calculated.", "The remaining notes are on the crystal's structure and ground state.", "The gap in r²SCAN is typically 20 to 30% too narrow, by our tests."], "caution": "Some of these results are doubtful; see the notes after them.", "values": {"net_doping_per_cm3": [1e+18, 1e+19, 1e+20, 1e+21], "seebeck_coefficient_microvolt_per_K": {"300 K": [-415, -223, -74, null], "600 K": [-506, -310, -133, null], "900 K": [-559, -362, -176, null]}, "seebeck_coefficient_with_scattering_by_density_of_states_microvolt_per_K": {"300 K": [-370, -182, -48, null], "600 K": [-458, -263, -94, null], "900 K": [-508, -312, -130, null]}, "seebeck_coefficient_by_axis_microvolt_per_K": {"a": {"300 K": [-415, -223, -74, null], "600 K": [-505, -309, -132, null], "900 K": [-558, -361, -175, null]}, "c": {"300 K": [-415, -224, -75, null], "600 K": [-507, -311, -135, null], "900 K": [-561, -364, -179, null]}}, "conductivity_over_relaxation_time_1e18_per_ohm_m_s": {"300 K": [0.051, 0.51, 4.8, null], "600 K": [0.049, 0.49, 4.7, null], "900 K": [0.048, 0.47, 4.6, null]}, "conductivity_over_relaxation_time_by_axis_1e18_per_ohm_m_s": {"a": {"300 K": [0.05, 0.5, 4.8, null], "600 K": [0.049, 0.49, 4.7, null], "900 K": [0.047, 0.47, 4.5, null]}, "c": {"300 K": [0.052, 0.51, 4.9, null], "600 K": [0.05, 0.5, 4.9, null], "900 K": [0.049, 0.49, 4.8, null]}}, "fermi_level_above_the_conduction_band_bottom_eV": {"300 K": [-0.06, 0.01, 0.14, null], "600 K": [-0.17, -0.05, 0.12, null], "900 K": [-0.31, -0.13, 0.09, null]}, "conductivity_mass_in_electron_masses": {"300 K": [0.56, 0.56, 0.58, null], "600 K": [0.57, 0.58, 0.59, null], "900 K": [0.59, 0.59, 0.61, null]}, "seebeck_mass_in_electron_masses": {"300 K": [0.54, 0.54, 0.55, null], "600 K": [0.55, 0.55, 0.56, null], "900 K": [0.55, 0.55, 0.56, null]}, "highest_power_factor_over_relaxation_time_1e10_W_per_m_K2_s": {"300 K": 3.0, "600 K": 8.4, "900 K": 15}, "doping_at_that_power_factor_per_cm3": {"300 K": 4e+19, "600 K": 1e+20, "900 K": 2e+20}, "seebeck_coefficient_at_that_power_factor_microvolt_per_K": {"300 K": -131, "600 K": -136, "900 K": -139}, "gap_of_these_bands_eV": 5.12}, "structure": {"cell": {"a": 7.108, "c": 23.53}, "sites": [["K", "4a", 0, 0, -0.0002], ["Sr", "4a", 0, 0, 0.1596], ["H", "16c", 0.1095, 0.3543, 0.074], ["H", "16c", 0.1099, 0.1412, 0.3465], ["H", "16c", 0.1696, 0.2289, 0.6759], ["H", "16c", 0.1743, 0.2929, 0.7385], ["As", "4a", 0, 0, 0.5828], ["O", "8b", 0, 0.1981, 0.623], ["O", "8b", 0, 0.219, 0.3375], ["O", "8b", 0, 0.2831, 0.0872], ["O", "8b", 0, 0.3013, 0.7929], ["O", "16c", 0.2313, 0.2576, 0.4559]], "relaxed_in": "r²SCAN", "starting_structure": "a calculated one from the Materials Project"}, "ground_state": {"method": "r²SCAN", "program": "dft", "energy_above_hull_meV_per_atom": 0, "magnetic_order": "none"}, "notes_on_the_results": {"notes": ["The bands have a gap of 5.12 eV, against a gap of 5.12 eV without spin–orbit coupling.", "Within 0.3 eV of their bottom, the conduction bands have minima at Γ (one valley).", "The sums count the calculated bands' states within 1.2 eV of the band edges, with BoltzTraP2's limit on the Fermi function's argument (fd._FD_XMAX) set to 60. For the second set, our script finds the mean squared velocity at each energy in bins of 0.005 meV, on up to eight randomly shifted k-meshes.", "BoltzTraP2 interpolated the bands from 195 k-points that symmetry leaves distinct, and misses further points near the edges by about 1 meV. The crystal's lattice planes lie up to 11.8 Å apart, so each k-point near a band edge was put on a line of 16 across the zone, at right angles to those planes. As a check, the sums were repeated with lines of half as many, and with a Fourier series that is smoother from one line to the next, each time with other random shifts. That changes the given tables of Seebeck coefficients and conductivities by 2% or less, with a coefficient's size taken as at least 86 μV/K and at most 500.", "A null Seebeck coefficient at one doping is where the Fermi level would lie over 0.5 eV beyond the gap, which wasn't calculated."]}, "run_times": {"this_property": ["r²SCAN+SOC single point with band energies, 3 runs (62 atoms, 25 k-points): from 48 s (bands at 12 k-points) to 2.9 min (bands at 41 k-points) on 16 vCPUs (Intel Xeon), summing to 4.6 min.", "r²SCAN+SOC single point with band energies (62 atoms, 25 k-points, bands at 156 k-points): 5.9 min on 16 vCPUs (Intel Xeon).", "BoltzTraP2, band interpolation and Boltzmann transport, 3 runs (62 atoms, 58 bands): from 44 s to 47 s (both of those: 195 irreducible k-points) on 4 vCPUs (AMD EPYC), summing to 2.3 min.", "BoltzTraP2, band interpolation and search for valleys (62 atoms, 58 bands, 45 irreducible k-points): 4 s on 4 vCPUs (Intel Xeon).", "Together these used 3.0 vCPU-hours."]}}